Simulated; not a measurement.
{"formula": "CsUNb2O8", "space_group": "P-3m1", "property": "relaxed structure and formation energy", "method": {"name": "r²SCAN+U (U = 1 eV on uranium)", "program": "dft", "known_error": "On oxides and halides of Ce and uranium in our tests, it missed measured formation enthalpies by 0.04 eV per atom on average."}, "notes": ["A learned potential took the relaxation's first steps, and DFT finished it. No distortion of lower symmetry was looked for, except any that an order of spins or orbitals brings, so the crystal may be unstable against one.", "The values with spin–orbit coupling rest on a further run, with no atom moved and the spins started along c. All the others leave it out.", "The hull is built from a list of measured and predicted phases of these elements, in the same method. Most of those were relaxed by a learned potential and then loosely by DFT, which in a few left the potential's cell as it was.", "The energies of the metals with a U, and of O₂, F₂ and Cl₂, each have a shift that is fitted to measured formation enthalpies.", "A label such as O1 counts that element's sites, in the structure's order.", "The formation energy is relative to bcc Cs, uranium's fitted energy, bcc Nb and O₂'s fitted energy.", "Our list of phases has no other structure of this formula, so none was compared.", "The moments on uranium are the spins alone, without the orbital moment, which opposes the spin and is usually as large or larger. The real moments on uranium, and their order, may be quite different, or they may vanish.", "Uranium has no stable isotope, so this crystal is radioactive.", "The formation energy isn't corrected for spin–orbit coupling.", "In our tests on UO₂, CeO₂ and CeF₃, the gap in r²SCAN+U was about 1 to 3 eV too narrow (against the measured gaps in Chen and Kaltsoyannis, J. Phys. Chem. C 126, 11426, 2022; Lukens et al., Chemical Science, 2023; and Itoh et al., Journal of Luminescence, 2009).", "With spin–orbit coupling a gap in r²SCAN+U is usually too narrow, so it needn't be nearer the real one than the gap without.", "r²SCAN+U can choose the wrong magnetic order, or give one to a crystal that really has none."], "caution": "Some of these results are doubtful; see the notes after them.", "structure": {"cell": {"a": 6.084, "c": 8.203}, "sites": [["Cs", "1a", 0, 0, 0], ["U", "1b", 0, 0, 0.5], ["Nb", "2d", "1/3", "2/3", 0.2714], ["O", "2d", "1/3", "2/3", 0.0589], ["O", "6i", 0.1634, 0.8366, 0.3442]], "relaxed_in": "r²SCAN+U (U = 1 eV on uranium)", "before_relaxation": {"source": "a calculated one from the Alexandria database", "space_group": "P-3m1", "cell": {"a": 6.153, "c": 8.457}, "sites": [["Cs", "1a", 0, 0, 0], ["U", "1b", 0, 0, 0.5], ["Nb", "2d", "1/3", "2/3", 0.2792], ["O", "2d", "1/3", "2/3", 0.069], ["O", "6i", 0.1625, 0.8375, 0.3492]]}}, "values": {"formation_energy_eV_per_atom": -2.999, "energy_above_hull_meV_per_atom": 99, "band_gap_eV": 2.43, "gap_is_direct": false, "least_direct_gap_eV": 2.45, "density_g_per_cm3": 4.32, "volume_Å3_per_atom": 21.91, "magnetic_order": "ferromagnetic", "kind_of_order_is_decided_in_this_method": false, "net_moment_μB_per_formula_unit": 1.0, "band_gap_with_spin_orbit_eV": 2.1, "dimensions_of_bonding": 3, "is_polar": false, "nearest_neighbours_Å": {"Nb–O": 1.74, "U–O": 2.14, "Cs–O": 3.31}, "neighbours": {"Cs": "12 O (6 at 3.31 and 6 at 3.55 Å)", "U": "6 O at 2.14 Å [UO₆ octahedron]", "Nb": "4 O (1 at 1.74 and 3 at 1.89 Å) [NbO₄ tetrahedron]", "O1": "1 Nb at 1.74 Å and 3 Cs at 3.55 Å", "O2": "1 Nb at 1.89 Å, 1 U at 2.14 Å and 1 Cs at 3.31 Å"}, "shortest_distances_of_other_pairs_Å": {"U–Nb": 3.98}, "lowest_mixture_of_other_formulas": [{"formula": "Cs2Nb4O11", "space_group": "Pnna", "share_of_atoms": 0.708, "formation_energy_eV_per_atom": -2.942, "structure_is_from": "the Materials Project"}, {"formula": "U2O5", "space_group": "C2/c", "share_of_atoms": 0.292, "formation_energy_eV_per_atom": -3.477, "structure_is_by_analogy": true}], "energy_above_that_mixture_meV_per_atom": 99}, "notes_on_the_results": {"notes": ["The lowest orders that were compared lie within 1 meV per magnetic atom of each other, so in this method the crystal would order only below about 10 K, if at all, unless other pairs of spins couple more strongly.", "Through its 6 O, U shares corners with 6 Nb. Through its 4 O, Nb shares corners with 3 U. That count leaves out Cs.", "The magnetic order is undecided, since the lowest states are too close to rank with confidence.", "Occupations of the f shells' natural orbitals, out of 1 for each spin, with U = 1 eV on uranium: U, majority 1.00, 0.21, 0.20 × 2, 0.08 × 2, 0.07 and minority 0.16 × 3, 0.08 × 2, 0.07, 0.00. These 5f orbitals are found without spin–orbit coupling, which would mix them, so the real states are combinations of them.", "The electrons with a U may settle in several states, and this is the lowest that a search found in this cell.", "The band gap is indirect, from K to A. Both edges of the gap belong to the majority spin. The least direct gap within one spin lies at A."]}, "run_times": {"relaxation_and_ground_state": ["The learned potential PET-OMat, first guess at the structure, which DFT may not use (12 atoms): 9 s on 4 vCPUs (Intel Xeon).", "r²SCAN+U single point, 10 runs: from 15 s (12 atoms, 36 k-points, light settings) to 78 s (24 atoms, 18 k-points, spin-polarised, light settings) on 4 vCPUs (Intel Xeon), summing to 5.7 min.", "r²SCAN+U single point, 2 runs (24 atoms, spin-polarised): 15 s (32 k-points, light settings) and 47 s (72 k-points) on 16 vCPUs (Intel Xeon).", "r²SCAN+U search for the lowest filling of the orbitals, 2 runs (12 atoms, 18 k-points, spin-polarised, light settings): 24 s to 2.5 min each on 4 vCPUs (Intel Xeon).", "r²SCAN+U relaxation (12 atoms, 36 k-points, spin-polarised, 6 steps): 72 s on 4 vCPUs (Intel Xeon).", "r²SCAN+U single point with band energies, 2 runs (12 atoms, 144 k-points, spin-polarised): 23 s (bands at 15 k-points) and 24 s (bands at 47 k-points) on 16 vCPUs (Intel Xeon).", "r²SCAN+U single point with band energies (12 atoms, 36 k-points, bands at 12 k-points, spin-polarised): 47 s on 4 vCPUs (Intel Xeon).", "r²SCAN+U+SOC single point with band energies, 2 runs (12 atoms, 36 k-points): 34 s (bands at 12 k-points) and 60 s (with a search for the band edges over many further k-points) on 16 vCPUs (AMD EPYC).", "Together these used 97 vCPU-minutes."]}}